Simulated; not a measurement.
{"formula": "Cs2RbSrBr5", "space_group": "Immm", "property": "electric field gradients and quadrupole couplings", "method": {"name": "r²SCAN+rVV10", "program": "dft", "known_error": "In our tests on 74 crystals, 83 quadrupole couplings of various elements lay typically 10% from the measured ones, and within 25% four times in five, though small ones can be far off."}, "notes": ["The gradients are for atoms at rest. Vzz is the tensor's principal value of largest size. A coupling is the size of eQVzz/h, for the isotope's tabulated quadrupole moment Q (Stone, IAEA, INDC(NDS)-0833, 2021). A site's number counts its element's sites in the structure's order.", "The remaining notes are on the crystal's structure and ground state.", "The gap of a halide in r²SCAN+rVV10 is typically 25 to 35% too narrow, by our tests."], "caution": "Some of these results are doubtful; see the notes after them.", "values": {"sites": {"Cs": {"Vzz_1e21_V_per_m2": -5.69, "asymmetry": 0.02, "isotope": "133Cs", "quadrupole_coupling_size_MHz": 0.472, "highest_NQR_line_MHz": 0.101}, "Rb": {"Vzz_1e21_V_per_m2": -1.41, "asymmetry": 0.9, "isotope": "87Rb", "quadrupole_coupling_size_MHz": 4.55, "highest_NQR_line_MHz": 2.57}, "Sr": {"Vzz_1e21_V_per_m2": 1.34, "asymmetry": 0.76, "isotope": "87Sr", "quadrupole_coupling_size_MHz": 9.89, "highest_NQR_line_MHz": 1.57}, "Br1": {"Vzz_1e21_V_per_m2": -2.48, "asymmetry": 0.03, "Vzz_axis": "along c", "isotope": "79Br", "quadrupole_coupling_size_MHz": 18.5, "highest_NQR_line_MHz": 9.26}, "Br2": {"Vzz_1e21_V_per_m2": -3.48, "asymmetry": 0.06, "Vzz_axis": "at 60° to its shortest bond (to Sr)", "isotope": "79Br", "quadrupole_coupling_size_MHz": 26.0, "highest_NQR_line_MHz": 13.0}}}, "structure": {"cell": {"a": 5.738, "b": 8.081, "c": 17.344}, "sites": [["Cs", "4i", 0, 0, 0.2949], ["Rb", "2b", 0, 0.5, 0.5], ["Sr", "2d", 0.5, 0, 0.5], ["Br", "2c", 0.5, 0.5, 0], ["Br", "8l", 0, 0.2427, 0.1252]], "relaxed_in": "r²SCAN+rVV10", "starting_structure": "a calculated one from the Alexandria database"}, "ground_state": {"method": "r²SCAN+rVV10", "program": "dft", "energy_above_hull_meV_per_atom": 87, "magnetic_order": "none"}, "notes_on_the_results": {"notes": ["By Löwdin's projections, Br1's p orbital along the axis of Vzz holds 1.80 electrons, and the two across it 1.82 each on average; Br2's p orbital along the axis of Vzz holds 1.86 electrons, and the two across it 1.83 each on average. These counts move charge from anions to cations, so they compare only between sites with like neighbours, and to about 0.03 electron. In our tests an imbalance of under 0.2 electron followed the gradient poorly.", "Where the asymmetry is near 1, Vzz's sign and axis say little."]}, "run_times": {"this_property": ["r²SCAN+rVV10 single point with electric field gradients (9 atoms, 120 k-points): 46 s on 4 vCPUs (Intel Xeon).", "r²SCAN+rVV10 single point (9 atoms, 120 k-points): 52 s on 4 vCPUs (Intel Xeon).", "Together these used 6.5 vCPU-minutes."]}}